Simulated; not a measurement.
{"material": "amorphous SiO₂/largely crystalline HfO₂ with an oxide layer of 50% Ce and 50% Gd", "family": "dipole layers between amorphous silica and largely crystalline hafnia", "design": {"dopant": "Ce", "codopant": "Gd", "share": 50}, "added_cations_1e14_per_cm2": {"Ce": 3.63, "Gd": 3.63}, "method": "Learned potentials made this structure. NEP89 quenched the two films, and PET-MAD relaxed them, and then, with every mass set to 25 u, melted the middle of the stack at 5000 K, held it at 3200 K for 4.5 ps, cooled it to 1400 K in 9 ps and then to 100 K, and relaxed it. r²SCAN in VASP at 420 eV (PAW, Γ point, dipole correction) then relaxed it for up to 12 steps, towards 0.12 eV/Å. Atoms tagged 0 stayed where the potentials put them, and those tagged 2 moved as one body. A threshold shift is the vacuum step of a blank, which is the same stack with a layer of HfO₂, less this stack's. The learned potential is poor for open 4f shells, so it melted Y in place of Gd, and only the DFT relaxation tells the two apart. There Gd is trivalent, with its 4f electrons held in the core, so their levels are left out of the gap. Our DFT code has no PAW file of Eu, Gd or Yb with 4f in the core, so VASP calculated these cells. The undoped ones are our DFT code's.", "check_against_measurements": "This method missed its check: for six elements, differences between mean shifts were 0.32 V off, where 0.25 was allowed and predicting no change gives 0.44. That supports a large change's direction, and not its size. The other quantities are unchecked. No measured shift was compared for Ce. Measured with Gd alone, in other stacks: about −0.35 V from a cap of unknown dose, though +0.11 V without the gate's silicon overlayer (Caraveo-Frescas et al., Applied Physics Letters, 2012).", "limits": "There is no silicon channel, gate metal or fixed charge, and the layer was put at the interface by hand. The potentials have no explicit long-range electrostatics. PET-MAD's energies favour large dipoles more than r²SCAN's do, so it probably exaggerates differences between layers. The slab's free faces can set its gap. The melt's height is fixed by an assumed volume for each oxide, which the added thickness mostly repeats.", "note": "This is one small glass. Its step scatters from glass to glass by 0.6 to 1.2 V, depending on the layer, so only the mean of many is a prediction. A state's shares are of its weight inside VASP's PAW spheres, and another division would give other shares.", "zero_of_the_shifts": "The blank only adds HfO₂ to HfO₂, which should shift nothing, yet its vacuum step lies 0.26 ± 0.05 V from that of the stack with no layer, for an unknown cause. So the zero of these shifts is unsure by about that much, and those from the blank were mostly more negative than the measured ones.", "threshold_shift_of_all_cells_V": {"mean": -0.372, "standard_error": 0.061, "cells": 125, "mean_from_the_stack_with_no_layer": -0.116}, "r2SCAN": {"vacuum_step_hafnia_less_silica_eV": -1.129, "slab_gap_eV": 1.111, "highest_filled_state_shares": {"O": 0.95, "Si": 0.0, "Hf": 0.0, "Gd": 0.04, "Ce": 0.01}, "lowest_empty_state_shares": {"O": 0.02, "Si": 0.0, "Hf": 0.0, "Gd": 0.0, "Ce": 0.97}, "threshold_shift_V": -0.456, "largest_force_left_eV_per_angstrom": 0.179, "dopants": {"Ce": {"effective_coordination_number": 4.02, "oxygen_bond_angstrom": 2.181, "share_of_its_oxygens_on_Si": 0.53, "share_of_its_oxygens_on_Hf": 0.35}, "Gd": {"effective_coordination_number": 5.31, "oxygen_bond_angstrom": 2.282, "share_of_its_oxygens_on_Si": 0.5, "share_of_its_oxygens_on_Hf": 0.45}}, "Si_O_Si_bridges": 39, "oxygens_on_one_Si": 18, "O_O_bonds": 0}, "structure_from_the_learned_potentials": {"cell_angstrom": [10.5, 10.5, 29.0], "elements": "O O Si O O O O Si O O O Si O O O Si O Si Si O O O O O O O Si O Si Si O O O Si O O Si O Si O Si O O O O Si O O Si O Si O O O O Si O O Si O O Si Si O O Si Si O Si Si O O O Hf O Hf O Hf Hf Hf Hf Hf O O O O O Hf O O O O O O O Hf O Hf O Hf O Hf O O Hf O Hf O Hf O O O Hf O O O O Hf O O O O O Hf O Hf Hf O O O Hf O Hf O O O O Hf O Hf O O O O Gd Ce O O O O Ce O O O O Ce O Gd Gd O O O O Gd O Ce", "tags": "0111011001111001111101001101100101010000011001100000110001111011000011011112221212222212111212112221222111221211112221221212112112111111222221211111111111111111111111", "positions_angstrom": [[8.967, 6.445, 8.085], [8.91, 1.383, 12.048], [1.614, 3.311, 11.718], [5.118, 6.854, 9.539], [9.405, 0.626, 7.972], [8.753, 5.117, 12.854], [9.375, 4.97, 10.281], [9.169, 3.607, 6.216], [5.308, 5.463, 5.258], [2.796, 1.019, 13.969], [1.99, 1.971, 18.204], [7.345, 5.077, 13.686], [7.27, 6.652, 14.297], [7.286, 8.563, 7.849], [1.901, 3.538, 7.498], [10.424, 0.768, 11.804], [8.19, 10.308, 10.146], [2.058, 4.351, 8.877], [9.559, 10.3, 9.313], [2.758, 9.504, 9.613], [4.008, 9.13, 7.338], [3.639, 4.746, 9.089], [6.119, 5.39, 7.69], [0.86, 5.498, 8.759], [5.834, 7.378, 12.036], [7.371, 9.901, 12.629], [3.455, 10.267, 8.334], [6.072, 4.706, 12.81], [2.556, 7.74, 15.067], [6.698, 5.622, 6.138], [3.082, 10.198, 5.176], [0.201, 0.495, 10.198], [2.336, 0.606, 7.51], [5.9, 10.313, 16.701], [7.866, 4.524, 5.791], [0.894, 1.966, 12.211], [9.377, 0.523, 6.345], [7.292, 7.122, 5.783], [1.704, 3.716, 5.896], [3.676, 7.601, 5.043], [1.979, 0.696, 5.915], [3.849, 0.747, 11.505], [10.214, 7.031, 11.861], [3.804, 6.419, 7.222], [4.608, 0.813, 8.856], [3.735, 1.697, 12.872], [5.484, 9.368, 10.361], [8.884, 2.026, 5.892], [8.414, 7.812, 8.76], [9.402, 3.874, 7.802], [4.685, 5.792, 8.414], [0.396, 0.261, 5.767], [1.724, 3.363, 10.105], [3.097, 3.233, 12.407], [2.661, 4.949, 5.333], [9.754, 5.168, 8.706], [0.123, 4.007, 5.534], [0.766, 4.607, 12.176], [7.633, 0.525, 11.499], [5.177, 1.976, 13.476], [7.596, 7.612, 10.169], [7.172, 8.71, 6.215], [9.924, 5.432, 11.762], [6.322, 1.298, 10.948], [8.358, 9.813, 5.846], [4.127, 9.036, 5.722], [3.829, 6.07, 5.64], [2.122, 2.226, 5.339], [5.974, 7.829, 10.517], [5.04, 0.439, 10.417], [5.762, 9.239, 5.549], [9.762, 8.712, 8.981], [1.903, 7.192, 18.176], [7.512, 3.335, 18.636], [6.67, 1.097, 16.065], [3.865, 9.457, 22.423], [0.363, 5.576, 23.903], [2.112, 1.621, 23.526], [3.666, 3.247, 18.491], [7.36, 4.213, 22.433], [5.516, 5.93, 19.668], [2.113, 6.873, 23.531], [9.103, 5.623, 21.951], [7.365, 8.021, 23.957], [9.101, 0.372, 21.94], [0.363, 8.019, 23.953], [3.877, 9.857, 20.18], [0.362, 4.21, 22.428], [9.176, 9.852, 18.165], [9.153, 8.903, 14.723], [7.382, 1.784, 20.076], [5.616, 8.343, 22.142], [7.52, 9.701, 20.31], [2.112, 5.622, 21.947], [1.857, 9.853, 18.24], [0.343, 8.422, 18.658], [7.36, 2.768, 23.955], [7.362, 9.459, 22.423], [9.109, 3.097, 22.139], [9.072, 5.925, 19.836], [9.112, 8.343, 22.139], [0.361, 9.458, 22.424], [7.357, 0.326, 23.897], [7.317, 6.998, 20.057], [7.446, 8.543, 18.663], [0.309, 9.69, 20.28], [9.108, 1.622, 23.525], [5.611, 3.096, 22.141], [2.084, 0.586, 19.823], [5.614, 5.625, 21.949], [5.596, 2.557, 18.368], [3.75, 1.841, 20.01], [0.317, 3.196, 18.721], [4.58, 5.192, 15.029], [3.864, 0.323, 23.896], [2.114, 3.093, 22.136], [0.363, 2.766, 23.948], [9.088, 0.635, 19.823], [5.61, 0.373, 21.937], [3.863, 8.018, 23.953], [7.336, 4.458, 20.289], [2.113, 8.343, 22.139], [1.757, 8.989, 15.643], [5.614, 6.872, 23.536], [6.016, 10.256, 18.362], [3.014, 5.282, 16.371], [5.61, 1.619, 23.526], [6.752, 5.102, 17.847], [3.824, 4.463, 20.236], [0.354, 0.326, 23.896], [5.523, 0.9, 19.934], [0.081, 1.105, 15.818], [2.141, 5.899, 19.798], [4.313, 10.228, 16.518], [2.784, 6.8, 11.193], [0.317, 1.736, 20.129], [7.359, 5.576, 23.913], [9.111, 6.873, 23.535], [3.859, 2.765, 23.955], [3.863, 4.21, 22.43], [2.11, 0.37, 21.943], [0.441, 4.439, 20.32], [3.862, 5.575, 23.905], [9.096, 7.353, 18.271], [5.508, 2.981, 15.216], [1.985, 8.524, 11.447], [6.917, 9.019, 16.471], [4.318, 5.292, 17.933], [0.172, 9.806, 12.44], [3.836, 7.033, 20.002], [6.13, 6.362, 16.246], [9.1, 2.038, 18.2], [5.723, 7.51, 18.233], [9.265, 4.519, 18.395], [1.788, 6.273, 15.178], [8.909, 0.148, 15.876], [3.141, 7.861, 13.554], [2.249, 0.581, 15.96], [4.312, 5.993, 12.739], [1.869, 4.528, 18.149], [0.342, 6.989, 20.126], [7.293, 4.258, 15.103], [3.516, 3.213, 16.386], [3.695, 8.516, 18.21], [3.834, 7.363, 16.157], [8.493, 8.124, 12.972]]}, "structure_after_r2SCAN": {"cell_angstrom": [10.5, 10.5, 29.0], "elements": "O O Si O O O O Si O O O Si O O O Si O Si Si O O O O O O O Si O Si Si O O O Si O O Si O Si O Si O O O O Si O O Si O Si O O O O Si O O Si O O Si Si O O Si Si O Si Si O O O Hf O Hf O Hf Hf Hf Hf Hf O O O O O Hf O O O O O O O Hf O Hf O Hf O Hf O O Hf O Hf O Hf O O O Hf O O O O Hf O O O O O Hf O Hf Hf O O O Hf O Hf O O O O Hf O Hf O O O O Gd Ce O O O O Ce O O O O Ce O Gd Gd O O O O Gd O Ce", "tags": "0111011001111001111101001101100101010000011001100000110001111011000011011112221212222212111212112221222111221211112221221212112112111111222221211111111111111111111111", "positions_angstrom": [[8.967, 6.445, 8.085], [8.984, 1.526, 11.94], [1.654, 3.329, 11.692], [5.116, 6.874, 9.529], [9.405, 0.626, 7.972], [8.832, 5.309, 12.863], [9.385, 4.976, 10.288], [9.169, 3.607, 6.216], [5.308, 5.463, 5.258], [2.946, 1.221, 13.934], [2.044, 2.203, 18.073], [7.413, 5.248, 13.668], [7.3, 6.833, 14.215], [7.286, 8.563, 7.849], [1.901, 3.538, 7.498], [10.465, 0.811, 11.755], [8.276, 10.274, 10.217], [2.062, 4.357, 8.867], [9.601, 10.295, 9.306], [2.777, 9.496, 9.61], [4.008, 9.13, 7.338], [3.647, 4.736, 9.083], [6.119, 5.39, 7.69], [0.86, 5.498, 8.759], [5.776, 7.424, 12.013], [7.486, 10.057, 12.707], [3.455, 10.267, 8.334], [6.168, 4.767, 12.804], [2.562, 7.93, 14.919], [6.698, 5.622, 6.138], [3.082, 10.198, 5.176], [0.272, 0.484, 10.167], [2.336, 0.606, 7.51], [5.972, 10.522, 16.569], [7.866, 4.524, 5.791], [1.002, 1.948, 12.189], [9.377, 0.523, 6.345], [7.292, 7.122, 5.783], [1.704, 3.716, 5.896], [3.676, 7.601, 5.043], [1.979, 0.696, 5.915], [3.923, 0.835, 11.458], [10.337, 7.075, 11.745], [3.804, 6.419, 7.222], [4.608, 0.813, 8.856], [3.863, 1.818, 12.784], [5.542, 9.404, 10.343], [8.884, 2.026, 5.892], [8.414, 7.812, 8.76], [9.402, 3.874, 7.802], [4.685, 5.792, 8.414], [0.396, 0.261, 5.767], [1.711, 3.366, 10.084], [3.172, 3.336, 12.317], [2.661, 4.949, 5.333], [9.754, 5.168, 8.706], [0.123, 4.007, 5.534], [0.774, 4.595, 12.186], [7.701, 0.612, 11.494], [5.327, 2.123, 13.32], [7.603, 7.61, 10.172], [7.172, 8.71, 6.215], [9.987, 5.48, 11.726], [6.4, 1.332, 10.87], [8.358, 9.813, 5.846], [4.127, 9.036, 5.722], [3.829, 6.07, 5.64], [2.122, 2.226, 5.339], [5.98, 7.852, 10.5], [5.1, 0.472, 10.386], [5.762, 9.239, 5.549], [9.773, 8.707, 8.965], [1.941, 7.408, 18.027], [7.568, 3.546, 18.495], [6.767, 1.292, 15.935], [3.932, 9.689, 22.245], [0.43, 5.808, 23.725], [2.179, 1.852, 23.348], [3.733, 3.468, 18.352], [7.427, 4.445, 22.255], [5.582, 6.157, 19.526], [2.18, 7.105, 23.353], [9.17, 5.855, 21.773], [7.432, 8.253, 23.78], [9.167, 0.604, 21.762], [0.429, 8.251, 23.776], [3.94, 10.102, 20.014], [0.429, 4.442, 22.25], [9.224, 10.069, 18.01], [9.26, 8.938, 14.766], [7.431, 2.005, 19.908], [5.682, 8.575, 21.964], [7.602, 9.921, 20.151], [2.178, 5.854, 21.77], [1.882, 10.085, 18.098], [0.393, 8.636, 18.524], [7.427, 3.0, 23.778], [7.429, 9.691, 22.245], [9.176, 3.329, 21.961], [9.129, 6.144, 19.681], [9.178, 8.575, 21.961], [0.428, 9.69, 22.247], [7.424, 0.558, 23.719], [7.375, 7.22, 19.903], [7.513, 8.756, 18.53], [0.363, 9.92, 20.121], [9.175, 1.854, 23.347], [5.678, 3.328, 21.964], [2.136, 0.82, 19.672], [5.681, 5.857, 21.772], [5.649, 2.777, 18.19], [3.807, 2.071, 19.852], [0.365, 3.411, 18.574], [4.587, 5.38, 14.908], [3.931, 0.555, 23.718], [2.181, 3.325, 21.958], [0.43, 2.998, 23.771], [9.145, 0.86, 19.666], [5.676, 0.605, 21.76], [3.93, 8.25, 23.776], [7.411, 4.679, 20.137], [2.18, 8.575, 21.961], [1.824, 9.216, 15.496], [5.681, 7.104, 23.358], [6.108, 10.47, 18.226], [3.004, 5.48, 16.258], [5.677, 1.851, 23.348], [6.761, 5.321, 17.771], [3.901, 4.694, 20.063], [0.421, 0.557, 23.718], [5.573, 1.129, 19.775], [0.084, 1.349, 15.638], [2.191, 6.131, 19.65], [4.385, 10.474, 16.397], [2.743, 6.69, 11.098], [0.372, 1.961, 19.973], [7.426, 5.808, 23.735], [9.178, 7.105, 23.357], [3.926, 2.997, 23.778], [3.93, 4.442, 22.252], [2.176, 0.602, 21.765], [0.503, 4.669, 20.152], [3.929, 5.807, 23.727], [9.157, 7.572, 18.145], [5.538, 3.155, 15.102], [1.922, 8.423, 11.343], [6.968, 9.218, 16.323], [4.355, 5.539, 17.754], [0.07, 9.838, 12.422], [3.89, 7.245, 19.838], [6.106, 6.56, 16.137], [9.159, 2.257, 18.064], [5.793, 7.728, 18.084], [9.31, 4.734, 18.255], [1.774, 6.479, 15.076], [8.96, 0.308, 15.756], [3.064, 7.987, 13.371], [2.273, 0.837, 15.899], [4.301, 5.98, 12.637], [1.928, 4.751, 18.012], [0.4, 7.214, 19.978], [7.348, 4.48, 15.116], [3.528, 3.431, 16.262], [3.744, 8.743, 18.065], [3.857, 7.562, 15.978], [8.674, 8.27, 12.96]]}, "run_times": ["melt and quench of 2 cells with the learned potential PET-MAD, 64 runs (166 atoms): 2,301 to 6,951 s each on 4 vCPUs (AMD EPYC, Intel Xeon).", "r²SCAN relaxation in VASP, 128 runs (166 atoms): 1,410 to 22,341 s each on 16 vCPUs (AMD EPYC, Intel Xeon).", "HSE06 single point in VASP, 4 runs (166 atoms): 1,555 to 2,785 s each on 16 vCPUs (AMD EPYC, Intel Xeon)."]}